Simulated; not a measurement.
{"material": "amorphous Ga₀.₆Hf₀.₄O₁.₇ on Si", "family": "amorphous insulators on silicon, germanium and other cubic channels", "design": {"channel": "Si", "host": "Ga", "guest": "Hf", "share": 0.4, "nitrogen": 0}, "what": "one periodic stack of amorphous Ga₀.₆Hf₀.₄O₁.₇ and Si(001), with two interfaces", "formula": "Ga28Hf19O96Si88", "method": "A stack is periodic, with two abrupt interfaces on Si(001), and has no native oxide, interlayer, hydrogen or fixed charge. The insulator has just enough extra anions to take the electrons of the faces' cut bonds. The insulator was melted and quenched between the faces by the learned potential PET-MAD, with every mass set to 25 u, under restraints that keep the channel whole, its back bonds free of anions, the anions apart and the film unpolarised. Then r²SCAN relaxed it for up to about eight steps at one k-point, with the channel's inner planes held, and lined up the two sides by the potentials at their atoms. The insulator's edges are medians over 6 cells of the glass alone, which PET-MAD quenched and r²SCAN relaxed. They are from PBE0 with 1/ε∞ of exact exchange, in one snapshot of PET-MAD's zero-point and 300 K vibrations. The channel's edges are HSE06's at r²SCAN's lattice, with the valence edge raised as spin–orbit coupling raises r²SCAN's. The code is our DFT code, but for the channel's lattice and spin–orbit shift and the glass's ε∞, which are VASP's.", "check_against_measurements": {"summary": "This method failed its check, against internal photoemission from one group on 12 channels and photoemission from seven groups on silicon. Between channels, a change in the insulator's conduction edge over the channel's valence edge was 0.68 eV off (root mean square), where 0.5 was allowed and predicting no change gives 0.70. A change of insulator was 0.69 eV off for electrons, against 0.64, and 0.87 for holes, against 0.92. Without silica, both were about twice as far off as predicting no change. Against internal photoemission, the conduction edges of insulators other than silica lay 0.5 eV too low on silicon, on average, and 0.5 eV too high on germanium. Barriers for holes were 0.7 eV too high on average, and Al₂O₃'s and HfO₂'s on silicon 0.9 to 2.3 eV too high. Nine of the alloy channels weren't compared, SiGe among them. The channel's gap, which the barrier for electrons subtracts, is unchecked, as are the density, the permittivity and the bonds.", "properties": {}}, "caveats": ["The potential feels no long-range field, and it sets where the ions near the interface end up, and so the interface's dipole. Melting eight pairs again in r²SCAN moved their mean barriers by up to 0.7 eV, and the standard errors leave that out.", "A stack has a gap if r²SCAN gives it over 0.3 eV at its one k-point. The others are averaged in, and the mean is unsound if they are the majority.", "By our own rule, a cell is partly crystallised if its cations' strongest Bragg peak is over half a perfect crystal's. Glassy ones have 0.15 to 0.4 of it, and some lie between.", "The hybrid's gaps of these glasses can miss those of real films by about 2 eV either way. Silica's is 9.9 eV against a measured 8.9 (Afanas'ev and Stesmans, 2000)."], "this_stack": {"electron_barrier_ev": null, "hole_barrier_ev": null, "r2scan_gap_at_one_k_point_ev": 0.267}, "mean_of_all_stacks": {"electron_barrier_ev": null, "hole_barrier_ev": null, "percent_with_a_gap": 20.0}, "partly_crystallised": false, "strongest_bragg_peak_of_the_cations": 0.254, "mean_atom_of_the_channel_faces": {"bonds_to_insulator_anions": 2.0, "bonds_to_insulator_cations": 0.0, "bonds_along_the_face": 0.0, "share_with_under_four_bonds": 0.0}, "largest_force_left_ev_angstrom": 0.578, "quench_ps": 13.8, "structure_from_learned_potential": {"lattice_angstrom": [[10.88, 0.0, 0.0], [0.0, 10.88, 0.0], [0.0, 0.0, 31.231]], "sites_fractional": [["Si", 0.0246, 0.0153, 0.4346], ["Si", 0.2382, 0.2164, 0.4379], ["Si", 0.9893, 0.4428, 0.4567], ["Si", 0.2782, 0.7682, 0.4394], ["Si", 0.4835, 0.9763, 0.4335], ["Si", 0.7792, 0.263, 0.4391], ["Si", 0.5293, 0.5094, 0.4326], ["Si", 0.7306, 0.7157, 0.4306], ["Si", 0.1247, 0.3718, 0.3987], ["Si", 0.3781, 0.1204, 0.3914], ["Si", 0.1285, 0.8663, 0.394], ["Si", 0.3783, 0.622, 0.3941], ["Si", 0.6341, 0.3642, 0.3921], ["Si", 0.8838, 0.127, 0.3918], ["Si", 0.6259, 0.8683, 0.3901], ["Si", 0.8877, 0.6092, 0.3947], ["Si", 0.0042, 0.2547, 0.349], ["Si", 0.248, 0.9968, 0.3488], ["Si", 0.9973, 0.7458, 0.3502], ["Si", 0.2471, 0.4985, 0.3518], ["Si", 0.5007, 0.249, 0.3488], ["Si", 0.7518, 0.0013, 0.3494], ["Si", 0.4969, 0.7476, 0.3476], ["Si", 0.7547, 0.4989, 0.3491], ["Si", 0.125, 0.125, 0.3048], ["Si", 0.375, 0.375, 0.3048], ["Si", 0.125, 0.625, 0.3048], ["Si", 0.375, 0.875, 0.3048], ["Si", 0.625, 0.125, 0.3048], ["Si", 0.875, 0.375, 0.3048], ["Si", 0.625, 0.625, 0.3048], ["Si", 0.875, 0.875, 0.3048], ["Si", 0.0, 0.0, 0.2613], ["Si", 0.25, 0.25, 0.2613], ["Si", 0.0, 0.5, 0.2613], ["Si", 0.25, 0.75, 0.2613], ["Si", 0.5, 0.0, 0.2613], ["Si", 0.75, 0.25, 0.2613], ["Si", 0.5, 0.5, 0.2613], ["Si", 0.75, 0.75, 0.2613], ["Si", 0.125, 0.375, 0.2177], ["Si", 0.375, 0.125, 0.2177], ["Si", 0.125, 0.875, 0.2177], ["Si", 0.375, 0.625, 0.2177], ["Si", 0.625, 0.375, 0.2177], ["Si", 0.875, 0.125, 0.2177], ["Si", 0.625, 0.875, 0.2177], ["Si", 0.875, 0.625, 0.2177], ["Si", 0.0, 0.25, 0.1742], ["Si", 0.25, 0.0, 0.1742], ["Si", 0.0, 0.75, 0.1742], ["Si", 0.25, 0.5, 0.1742], ["Si", 0.5, 0.25, 0.1742], ["Si", 0.75, 0.0, 0.1742], ["Si", 0.5, 0.75, 0.1742], ["Si", 0.75, 0.5, 0.1742], ["Si", 0.125, 0.125, 0.1306], ["Si", 0.375, 0.375, 0.1306], ["Si", 0.125, 0.625, 0.1306], ["Si", 0.375, 0.875, 0.1306], ["Si", 0.625, 0.125, 0.1306], ["Si", 0.875, 0.375, 0.1306], ["Si", 0.625, 0.625, 0.1306], ["Si", 0.875, 0.875, 0.1306], ["Si", 0.996, 0.0036, 0.0868], ["Si", 0.2523, 0.2512, 0.0866], ["Si", 0.9975, 0.4997, 0.0866], ["Si", 0.2538, 0.7512, 0.088], ["Si", 0.4985, 0.9982, 0.0864], ["Si", 0.7545, 0.2501, 0.0857], ["Si", 0.5004, 0.4988, 0.0863], ["Si", 0.7454, 0.7559, 0.0869], ["Si", 0.126, 0.3752, 0.043], ["Si", 0.38, 0.1272, 0.0428], ["Si", 0.1287, 0.8796, 0.0473], ["Si", 0.379, 0.6302, 0.0432], ["Si", 0.6308, 0.3776, 0.0428], ["Si", 0.8783, 0.1275, 0.0391], ["Si", 0.6193, 0.8753, 0.0404], ["Si", 0.8735, 0.6337, 0.0454], ["Si", 0.0351, 0.228, 0.9964], ["Si", 0.2361, 0.0141, 0.0023], ["Si", 0.0192, 0.7433, 0.0045], ["Si", 0.2233, 0.5341, 0.0043], ["Si", 0.5259, 0.2333, 0.9997], ["Si", 0.7257, 0.0207, 0.9987], ["Si", 0.5214, 0.7238, 0.9941], ["Si", 0.7382, 0.5257, 0.0011], ["O", 0.9829, 0.3292, 0.6499], ["Ga", 0.3246, 0.3672, 0.6968], ["Hf", 0.8283, 0.5038, 0.743], ["Hf", 0.445, 0.4797, 0.6169], ["O", 0.2894, 0.7336, 0.8704], ["O", 0.136, 0.5966, 0.6614], ["O", 0.7775, 0.8661, 0.7801], ["Ga", 0.4326, 0.1603, 0.6043], ["Ga", 0.7047, 0.7828, 0.5253], ["O", 0.7469, 0.4092, 0.8741], ["O", 0.2633, 0.4548, 0.7461], ["O", 0.4483, 0.2852, 0.8363], ["O", 0.4506, 0.4882, 0.6848], ["O", 0.0939, 0.839, 0.6562], ["Ga", 0.0858, 0.3188, 0.8999], ["Hf", 0.4796, 0.5941, 0.7422], ["Ga", 0.5563, 0.9824, 0.5288], ["O", 0.2736, 0.5067, 0.9567], ["O", 0.627, 0.1289, 0.9857], ["Ga", 0.9304, 0.7091, 0.586], ["O", 0.0711, 0.9894, 0.7984], ["O", 0.2878, 0.2585, 0.4863], ["Hf", 0.6235, 0.0317, 0.6776], ["O", 0.3611, 0.6457, 0.6092], ["O", 0.2838, 0.862, 0.6143], ["O", 0.7222, 0.8897, 0.8716], ["O", 0.2381, 0.7252, 0.4872], ["O", 0.532, 0.7515, 0.7831], ["Hf", 0.9388, 0.8314, 0.6914], ["Ga", 0.8355, 0.0459, 0.506], ["O", 0.1164, 0.6336, 0.994], ["Hf", 0.5828, 0.4376, 0.8441], ["O", 0.4655, 0.4857, 0.7944], ["Ga", 0.6703, 0.1493, 0.7859], ["O", 0.6791, 0.1509, 0.7247], ["Hf", 0.6108, 0.3377, 0.6942], ["Ga", 0.8505, 0.5162, 0.907], ["O", 0.811, 0.3776, 0.5608], ["O", 0.9764, 0.434, 0.8781], ["O", 0.2638, 0.4794, 0.5329], ["O", 0.5334, 0.1819, 0.6532], ["O", 0.6274, 0.4271, 0.6354], ["O", 0.2579, 0.3027, 0.9008], ["O", 0.036, 0.0908, 0.6419], ["Ga", 0.3689, 0.3987, 0.9314], ["O", 0.9972, 0.1949, 0.7405], ["O", 0.0091, 0.2844, 0.9497], ["Ga", 0.7017, 0.7079, 0.6657], ["O", 0.2741, 0.119, 0.6242], ["O", 0.7828, 0.0891, 0.6457], ["O", 0.2562, 0.989, 0.7078], ["Hf", 0.7746, 0.7342, 0.8347], ["Hf", 0.4634, 0.8076, 0.6016], ["Ga", 0.194, 0.7139, 0.6219], ["Ga", 0.3652, 0.1887, 0.8742], ["O", 0.2385, 0.2161, 0.7801], ["O", 0.8304, 0.1224, 0.8061], ["Hf", 0.3079, 0.9195, 0.898], ["O", 0.4705, 0.7504, 0.9446], ["O", 0.5646, 0.0411, 0.8143], ["Ga", 0.4324, 0.4161, 0.5258], ["O", 0.9345, 0.3918, 0.7859], ["O", 0.1358, 0.1099, 0.4485], ["O", 0.7902, 0.5981, 0.7931], ["Ga", 0.2149, 0.0455, 0.7657], ["O", 0.2497, 0.0719, 0.8635], ["O", 0.0423, 0.7699, 0.7388], ["O", 0.544, 0.5114, 0.5599], ["O", 0.4334, 0.309, 0.5741], ["O", 0.1315, 0.8923, 0.8805], ["O", 0.847, 0.3953, 0.4513], ["Hf", 0.7204, 0.5105, 0.5845], ["O", 0.7713, 0.1899, 0.4855], ["O", 0.6146, 0.6855, 0.6174], ["O", 0.7266, 0.9544, 0.5385], ["O", 0.5878, 0.7042, 0.7082], ["O", 0.7994, 0.3426, 0.7018], ["O", 0.1358, 0.1183, 0.988], ["Ga", 0.1573, 0.6155, 0.5186], ["O", 0.179, 0.2776, 0.6972], ["O", 0.813, 0.4738, 0.9609], ["O", 0.2955, 0.9115, 0.7918], ["O", 0.9108, 0.1125, 0.5569], ["Ga", 0.9041, 0.9899, 0.7783], ["O", 0.9399, 0.033, 0.8931], ["O", 0.8333, 0.6802, 0.8945], ["Hf", 0.8794, 0.877, 0.9135], ["O", 0.6293, 0.6213, 0.985], ["O", 0.333, 0.7148, 0.7195], ["O", 0.8404, 0.6549, 0.6976], ["Ga", 0.993, 0.5003, 0.659], ["O", 0.5393, 0.8082, 0.541], ["Ga", 0.5896, 0.9898, 0.873], ["Ga", 0.463, 0.9, 0.8009], ["Ga", 0.3815, 0.3296, 0.7833], ["Ga", 0.3877, 0.8751, 0.707], ["O", 0.9194, 0.996, 0.718], ["Ga", 0.0735, 0.0565, 0.8599], ["Hf", 0.1498, 0.2576, 0.6311], ["O", 0.4638, 0.0703, 0.9007], ["O", 0.9786, 0.8064, 0.9605], ["Hf", 0.0988, 0.3323, 0.755], ["O", 0.0947, 0.6835, 0.5717], ["O", 0.4595, 0.4872, 0.892], ["O", 0.4806, 0.4303, 0.4728], ["O", 0.2952, 0.3787, 0.6358], ["O", 0.4717, 0.8628, 0.862], ["O", 0.6104, 0.6265, 0.8536], ["O", 0.884, 0.5718, 0.6205], ["Ga", 0.1779, 0.3347, 0.5203], ["O", 0.1682, 0.6386, 0.7952], ["O", 0.5225, 0.951, 0.7354], ["Hf", 0.8686, 0.3066, 0.836], ["O", 0.6264, 0.6165, 0.4487], ["O", 0.4511, 0.2871, 0.7303], ["O", 0.0235, 0.324, 0.4941], ["O", 0.9532, 0.794, 0.8347], ["O", 0.0268, 0.5542, 0.4892], ["O", 0.7949, 0.666, 0.5529], ["O", 0.5337, 0.0428, 0.4771], ["O", 0.4835, 0.0145, 0.5799], ["Hf", 0.8996, 0.1861, 0.6882], ["Ga", 0.1924, 0.9798, 0.6488], ["O", 0.0963, 0.2934, 0.5704], ["O", 0.8878, 0.8531, 0.6155], ["Hf", 0.162, 0.6334, 0.7329], ["O", 0.7659, 0.9517, 0.9553], ["O", 0.4905, 0.9028, 0.6574], ["O", 0.6844, 0.3092, 0.806], ["O", 0.472, 0.2939, 0.9565], ["O", 0.3806, 0.8755, 0.449], ["Hf", 0.457, 0.6768, 0.8866], ["Ga", 0.9332, 0.2797, 0.5441], ["Hf", 0.1325, 0.796, 0.8244], ["O", 0.7346, 0.8713, 0.6871], ["Ga", 0.6499, 0.8279, 0.7443], ["O", 0.6412, 0.483, 0.7336], ["O", 0.958, 0.9708, 0.4784], ["O", 0.0386, 0.2252, 0.8508], ["Ga", 0.899, 0.0229, 0.6068], ["O", 0.7667, 0.7937, 0.4729], ["O", 0.0188, 0.4922, 0.7209], ["O", 0.2859, 0.9476, 0.9591]]}, "structure_after_r2scan": {"lattice_angstrom": [[10.88, 0.0, 0.0], [0.0, 10.88, 0.0], [0.0, 0.0, 31.231]], "sites_fractional": [["Si", 0.0296, 0.0168, 0.4344], ["Si", 0.2353, 0.2225, 0.4394], ["Si", 0.9766, 0.48, 0.4396], ["Si", 0.2768, 0.7681, 0.4383], ["Si", 0.4784, 0.9782, 0.4329], ["Si", 0.7855, 0.2616, 0.4365], ["Si", 0.5285, 0.5104, 0.4323], ["Si", 0.7219, 0.7233, 0.4299], ["Si", 0.1252, 0.3716, 0.3975], ["Si", 0.3765, 0.127, 0.3927], ["Si", 0.1304, 0.8682, 0.3938], ["Si", 0.3778, 0.6214, 0.3941], ["Si", 0.6341, 0.3641, 0.3928], ["Si", 0.8879, 0.124, 0.3912], ["Si", 0.6211, 0.8727, 0.3896], ["Si", 0.8787, 0.6217, 0.393], ["Si", 0.005, 0.2543, 0.3482], ["Si", 0.2497, 0.9995, 0.349], ["Si", 0.001, 0.7496, 0.3493], ["Si", 0.2481, 0.4981, 0.3509], ["Si", 0.5014, 0.2499, 0.3488], ["Si", 0.7519, 0.0014, 0.3491], ["Si", 0.4958, 0.7473, 0.3473], ["Si", 0.7527, 0.4972, 0.3486], ["Si", 0.125, 0.125, 0.3048], ["Si", 0.375, 0.375, 0.3048], ["Si", 0.125, 0.625, 0.3048], ["Si", 0.375, 0.875, 0.3048], ["Si", 0.625, 0.125, 0.3048], ["Si", 0.875, 0.375, 0.3048], ["Si", 0.625, 0.625, 0.3048], ["Si", 0.875, 0.875, 0.3048], ["Si", 0.0, 0.0, 0.2613], ["Si", 0.25, 0.25, 0.2613], ["Si", 0.0, 0.5, 0.2613], ["Si", 0.25, 0.75, 0.2613], ["Si", 0.5, 0.0, 0.2613], ["Si", 0.75, 0.25, 0.2613], ["Si", 0.5, 0.5, 0.2613], ["Si", 0.75, 0.75, 0.2613], ["Si", 0.125, 0.375, 0.2177], ["Si", 0.375, 0.125, 0.2177], ["Si", 0.125, 0.875, 0.2177], ["Si", 0.375, 0.625, 0.2177], ["Si", 0.625, 0.375, 0.2177], ["Si", 0.875, 0.125, 0.2177], ["Si", 0.625, 0.875, 0.2177], ["Si", 0.875, 0.625, 0.2177], ["Si", 0.0, 0.25, 0.1742], ["Si", 0.25, 0.0, 0.1742], ["Si", 0.0, 0.75, 0.1742], ["Si", 0.25, 0.5, 0.1742], ["Si", 0.5, 0.25, 0.1742], ["Si", 0.75, 0.0, 0.1742], ["Si", 0.5, 0.75, 0.1742], ["Si", 0.75, 0.5, 0.1742], ["Si", 0.125, 0.125, 0.1306], ["Si", 0.375, 0.375, 0.1306], ["Si", 0.125, 0.625, 0.1306], ["Si", 0.375, 0.875, 0.1306], ["Si", 0.625, 0.125, 0.1306], ["Si", 0.875, 0.375, 0.1306], ["Si", 0.625, 0.625, 0.1306], ["Si", 0.875, 0.875, 0.1306], ["Si", 0.9946, 0.004, 0.0869], ["Si", 0.2519, 0.2502, 0.0861], ["Si", 0.9985, 0.4982, 0.0865], ["Si", 0.251, 0.7536, 0.0881], ["Si", 0.4971, 0.9985, 0.0868], ["Si", 0.7511, 0.2522, 0.085], ["Si", 0.4998, 0.4994, 0.0861], ["Si", 0.7468, 0.7538, 0.0872], ["Si", 0.1264, 0.3743, 0.0418], ["Si", 0.3743, 0.1212, 0.0419], ["Si", 0.1215, 0.8766, 0.0465], ["Si", 0.377, 0.6325, 0.044], ["Si", 0.6245, 0.3767, 0.0404], ["Si", 0.8758, 0.1278, 0.0392], ["Si", 0.6192, 0.875, 0.0418], ["Si", 0.871, 0.6279, 0.0451], ["Si", 0.031, 0.227, 0.9966], ["Si", 0.2268, 0.0099, 0.0014], ["Si", 0.015, 0.736, 0.0042], ["Si", 0.2251, 0.5355, 0.0042], ["Si", 0.5177, 0.2273, 0.9989], ["Si", 0.7217, 0.021, 0.0002], ["Si", 0.5203, 0.7274, 0.9963], ["Si", 0.734, 0.5257, 0.9996], ["O", 0.9614, 0.3085, 0.6519], ["Ga", 0.3118, 0.3544, 0.6955], ["Hf", 0.8112, 0.4938, 0.7412], ["Hf", 0.4261, 0.4623, 0.6124], ["O", 0.2933, 0.7106, 0.8801], ["O", 0.119, 0.5762, 0.6562], ["O", 0.7315, 0.8564, 0.7796], ["Ga", 0.4107, 0.1505, 0.6025], ["Ga", 0.6891, 0.7733, 0.5232], ["O", 0.7407, 0.4067, 0.8702], ["O", 0.2477, 0.4595, 0.7397], ["O", 0.4408, 0.2675, 0.8394], ["O", 0.4382, 0.4724, 0.6822], ["O", 0.0796, 0.8191, 0.6559], ["Ga", 0.0753, 0.3073, 0.8993], ["Hf", 0.4529, 0.5775, 0.7408], ["Ga", 0.544, 0.9751, 0.5283], ["O", 0.2878, 0.5139, 0.9575], ["O", 0.6236, 0.1277, 0.9853], ["Ga", 0.913, 0.6953, 0.5847], ["O", 0.0634, 0.9945, 0.7937], ["O", 0.2792, 0.2723, 0.4886], ["Hf", 0.6026, 0.0219, 0.6756], ["O", 0.3455, 0.6328, 0.6076], ["O", 0.2643, 0.8479, 0.6103], ["O", 0.7079, 0.8782, 0.8724], ["O", 0.2285, 0.7244, 0.4852], ["O", 0.4974, 0.7332, 0.7784], ["Hf", 0.918, 0.8229, 0.6894], ["Ga", 0.8287, 0.027, 0.5041], ["O", 0.1151, 0.6301, 0.9915], ["Hf", 0.5717, 0.4274, 0.8431], ["O", 0.4475, 0.4642, 0.7932], ["Ga", 0.6597, 0.132, 0.785], ["O", 0.6679, 0.1328, 0.7233], ["Hf", 0.5925, 0.3328, 0.6921], ["Ga", 0.8481, 0.5119, 0.9031], ["O", 0.7825, 0.3659, 0.5565], ["O", 0.9693, 0.4222, 0.8752], ["O", 0.2493, 0.4771, 0.5321], ["O", 0.5139, 0.1726, 0.6517], ["O", 0.6105, 0.4194, 0.6331], ["O", 0.2479, 0.2984, 0.9009], ["O", 0.0166, 0.071, 0.6413], ["Ga", 0.3613, 0.3909, 0.9321], ["O", 0.9865, 0.1884, 0.738], ["O", 0.9986, 0.2815, 0.9495], ["Ga", 0.6814, 0.6956, 0.6638], ["O", 0.2526, 0.1016, 0.62], ["O", 0.7632, 0.0745, 0.6446], ["O", 0.2376, 0.9817, 0.7039], ["Hf", 0.7537, 0.727, 0.8316], ["Hf", 0.4462, 0.7959, 0.599], ["Ga", 0.1776, 0.6978, 0.6181], ["Ga", 0.3556, 0.175, 0.8797], ["O", 0.2291, 0.2118, 0.7784], ["O", 0.8178, 0.1046, 0.8061], ["Hf", 0.2969, 0.8967, 0.8981], ["O", 0.4722, 0.7614, 0.9465], ["O", 0.5468, 0.0287, 0.8125], ["Ga", 0.4019, 0.3907, 0.5193], ["O", 0.9198, 0.3803, 0.7838], ["O", 0.1443, 0.1058, 0.4492], ["O", 0.7824, 0.5917, 0.7908], ["Ga", 0.1998, 0.044, 0.7606], ["O", 0.2395, 0.0597, 0.8663], ["O", 0.0251, 0.7621, 0.737], ["O", 0.5237, 0.4964, 0.5574], ["O", 0.4173, 0.2946, 0.5704], ["O", 0.129, 0.868, 0.8692], ["O", 0.8561, 0.3907, 0.4492], ["Hf", 0.6975, 0.5, 0.5806], ["O", 0.7763, 0.1864, 0.4848], ["O", 0.5998, 0.681, 0.6142], ["O", 0.7142, 0.9446, 0.5374], ["O", 0.5633, 0.6865, 0.7046], ["O", 0.778, 0.331, 0.7017], ["O", 0.1322, 0.1187, 0.986], ["Ga", 0.1487, 0.6106, 0.5152], ["O", 0.1648, 0.2696, 0.6965], ["O", 0.8049, 0.4813, 0.957], ["O", 0.2784, 0.9052, 0.7865], ["O", 0.8919, 0.101, 0.556], ["Ga", 0.8839, 0.9596, 0.7824], ["O", 0.9422, 0.0114, 0.8921], ["O", 0.8426, 0.6768, 0.886], ["Hf", 0.8638, 0.8686, 0.9152], ["O", 0.626, 0.6242, 0.9839], ["O", 0.3119, 0.7053, 0.713], ["O", 0.821, 0.6471, 0.696], ["Ga", 0.976, 0.4799, 0.655], ["O", 0.5242, 0.8003, 0.5387], ["Ga", 0.5728, 0.974, 0.8707], ["Ga", 0.4442, 0.8864, 0.7988], ["Ga", 0.3803, 0.3021, 0.7853], ["Ga", 0.3661, 0.8651, 0.7037], ["O", 0.8968, 0.9794, 0.7209], ["Ga", 0.0692, 0.044, 0.8568], ["Hf", 0.1301, 0.2414, 0.6302], ["O", 0.4522, 0.0485, 0.9016], ["O", 0.9665, 0.7939, 0.9597], ["Hf", 0.0865, 0.3276, 0.7524], ["O", 0.0765, 0.6748, 0.5681], ["O", 0.4624, 0.4745, 0.8936], ["O", 0.4795, 0.4302, 0.472], ["O", 0.2893, 0.3518, 0.6353], ["O", 0.4598, 0.8461, 0.8583], ["O", 0.6, 0.6179, 0.8502], ["O", 0.8664, 0.5572, 0.6184], ["Ga", 0.1469, 0.3366, 0.5222], ["O", 0.1612, 0.637, 0.7895], ["O", 0.4989, 0.939, 0.7329], ["Hf", 0.8586, 0.2942, 0.8345], ["O", 0.6243, 0.6191, 0.4493], ["O", 0.4381, 0.2746, 0.7298], ["O", 0.015, 0.2747, 0.4965], ["O", 0.9272, 0.8185, 0.8182], ["O", 0.0277, 0.5328, 0.4855], ["O", 0.7787, 0.6557, 0.5506], ["O", 0.5317, 0.0423, 0.477], ["O", 0.4711, 0.0053, 0.5793], ["Hf", 0.8751, 0.1703, 0.69], ["Ga", 0.1717, 0.9635, 0.6449], ["O", 0.0922, 0.3157, 0.5768], ["O", 0.8737, 0.841, 0.6147], ["Hf", 0.1449, 0.6242, 0.7263], ["O", 0.7587, 0.9514, 0.9562], ["O", 0.4701, 0.8916, 0.6549], ["O", 0.6719, 0.2924, 0.8056], ["O", 0.459, 0.2739, 0.9534], ["O", 0.3793, 0.8748, 0.4497], ["Hf", 0.4584, 0.6649, 0.8925], ["Ga", 0.8842, 0.2628, 0.5302], ["Hf", 0.112, 0.7993, 0.8113], ["O", 0.712, 0.8589, 0.6849], ["Ga", 0.6202, 0.811, 0.7401], ["O", 0.6226, 0.4742, 0.7338], ["O", 0.9586, 0.9664, 0.4769], ["O", 0.026, 0.2123, 0.8504], ["Ga", 0.879, 0.0125, 0.6051], ["O", 0.7643, 0.7961, 0.4731], ["O", 0.9995, 0.4832, 0.7178], ["O", 0.2656, 0.9367, 0.9577]]}, "definitions": "The barrier for holes is the channel's valence edge less the insulator's, and that for electrons is the insulator's conduction edge less the channel's. By our own rule, the glass's valence edge passes over one filled level for every 20 anions, which in oxides usually puts it 0.2 to 0.7 eV under the highest, and with nitrogen can put it further. Its conduction edge passes over up to as many empty levels that are spread over fewer than ten atoms.", "notes_on_the_results": {"why_null": "Most of this design's stacks have no gap, so charge can cross their interfaces and pin the line-up. The mean barriers are left null, as are those of each stack with no gap."}, "run_times": ["r²SCAN and HSE06 on the channel's crystal in our DFT code (8 atoms): 26 s on 16 vCPUs (Intel Xeon).", "melt, quench and vibrations of the glass with PET-MAD, 6 runs (108 atoms): 5,828 to 6,264 s each on 4 vCPUs (AMD EPYC).", "r²SCAN relaxation of the glass in our DFT code, 6 runs (108 atoms): 236 to 1,474 s each on 16 vCPUs (AMD EPYC, Intel Xeon).", "levels of the glass in our DFT code, once with HSE06 and twice with dielectric-dependent PBE0, 6 runs (108 atoms): 441 to 980 s each on 16 vCPUs (AMD EPYC, Intel Xeon).", "melt and quench of the insulator on the channel with PET-MAD, 10 runs (231 atoms): 1,062 to 1,667 s each on 16 vCPUs (AMD EPYC).", "r²SCAN relaxation of the stack in our DFT code, 10 runs (231 atoms): 153 to 307 s each on 16 vCPUs (AMD EPYC, Intel Xeon)."]}